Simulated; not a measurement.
{"film": "amorphous Al₃O₃N", "gas": "Kr", "method": "Plane-wave PAW DFT in VASP 6.6.1, at Γ, in fixed periodic cells with one neutral molecule or atom of the gas. The learned potential PET-MAD-S 1.6, with D3, proposed the sites and paths, and chose the optimiser's steps. Any structure here was then relaxed on r²SCAN+rVV10's own forces, with a cutoff of 400 eV and VASP's standard PAW datasets for most non-metals. Those settings also gave the vibrations, and leave multiple bonds such as N₂'s about 1% too long. Energies are single points at those structures, with more accurate datasets and a cutoff of 600 eV, in r²SCAN+rVV10, rev-vdW-DF2, PBE0-D3(BJ) and r²SCAN. The last lacks long-range dispersion, and any of them may prefer another site or path than the first's. Spin is assumed to be absent. Energies have no zero-point or thermal term, unless they say so.", "cells": "The film is modelled by 6 periodic cells, with no surface, which were chosen from 12 for a low energy and a wide gap. First the learned potential PET-MAD-S 1.6 quenched them from the melt at a median of about 60 K/ps, with springs to keep hot anions from pairing. r²SCAN, in an earlier build of our DFT code, then aged each by keeping whichever of over 100 local disturbances lowered it, and r²SCAN+rVV10 relaxed it to zero stress. This case tried 5 of them, with their atoms relaxed again in VASP.", "check_against_measurements": "This case has no verdict of its own. r²SCAN+rVV10's medians, with zero-point energy, were compared with measurements by marks that were set beforehand. Plain, melt-quenched amorphous SiO₂ passes, against silica glass. For He, Ne, H₂, O₂, Ar and N₂ the barriers to diffusion are off by 0.11 eV (14%) on average, and the permeabilities, at 200 to 1,000 °C, by a factor of 5. With Kr too, the permeabilities' activation energies are off by 0.16 eV (19%). Ar's barriers are too high, and O₂'s and N₂'s too low. SiO₂ of ordinary density that was built by bond switching is too open: its permeabilities are about 30 times too high, and their activation energies just miss their mark of 25%. A looser set of four barriers to diffusion, whose real films may differ from these cells, is off by 44%, and misses its mark of 35%. He's in amorphous ZrSiO₄ is within 1%, and water's is too low by under 10% in SiO₂ and by about a quarter in porous SiCOH, but H₂'s in hydrogenated carbon is six times too high. Against membranes that probably have pores or defects, with no mark, the activation energies of He and H₂ in SiC:H are six to eight times too high, and in the most methylated SiCOH, He's is about 20% too high and CO₂'s a third of the measured one. So a deposited film may pass a gas far more easily than these cells do.", "known_errors": "These are of the barrier to permeation in r²SCAN+rVV10, with percentages of the values' mean size. A case's cells scatter by 0.42 eV (37%) on average, as a standard deviation, so a median of five is itself rough. In cells of 22 films, nearly all of light elements, eight k-points or single points in a second code (our DFT code) each moved it by under 0.01 eV (under 1%) on average. Relaxing at the final settings moved it by 0.02 eV (1%), mostly through one cell that fell by a fifth. In the learned potential, eight copies of the cell with one molecule lowered it by 0.04 eV (3%) on average, and by up to 0.12 eV, in the 20 that converged. A harder search from another seed gave the same value, to 0.03 eV, in 24 of 28 cells, a lower one in two, a higher one in one, and no path in one. ", "film_alone": {"atoms_in_a_cell": {"Al": 48, "N": 16, "O": 48}, "density_g_per_cm3": 3.17, "median_gap_at_Γ_eV": {"r²SCAN+rVV10": 3.64, "rev-vdW-DF2": 3.13, "PBE0-D3(BJ)": 5.35, "r²SCAN": 3.71}}, "definitions": "A cell's path is the lowest that was found on which the gas can go on without end, in any one direction, through the periodic film. A window is a narrow place between two voids, and a top is a maximum of the energy along a path. The barrier to permeation is the highest top's energy minus the free gas's, and is negative where the whole path lies below that. The barrier to diffusion is that top's energy minus the cell's lowest site's, for a gas that has come to equilibrium among the sites. The gas has to stay whole, with no new covalent bond, though it may bind to a metal's ion, and H₂O, NH₃, HF and H₂ to any cation. Nothing here includes pinholes, cracks, grain boundaries, pores wider than a cell or transport after a reaction, any of which can carry far more in a real film. The potential searched the windows, dropping any hop in which the gas reacts, and it alone shows that a path joins up. DFT converged those of its tops that could be the highest, and their rivals, and then relaxed to both sides of the highest. A ring is a loop of the film's bonds at that top. The gas is followed in straight lines from the top to the minima on both sides, and may cross the smallest ring well before or after the top, which counts only if that ring is still whole. A larger ring is also named if one was found around the gas at the top. A top's lowest vibration is taken for the one along the path, and is left out. The gas's vibrations are harmonic, with the film held. One whose force constant is negative or under 0.05 eV/Å² is listed as soft, and is raised to that wherever it's used. The film's strain energy is that of its atoms as they stand, with the gas taken away, minus the relaxed film's. Two of the film's atoms count as bonded up to 0.33 Å beyond their covalent radii's sum, but not a metal to a metal, Si or Ge, nor two cations that only share an edge. A bond is listed as broken or made only if their distance also changes by more than 0.5 Å.", "cells_with_a_value": 5, "doubts": ["Some of these results are doubtful; see the notes after them."], "median_barrier_to_permeation_eV": {"r²SCAN+rVV10": 6.71, "rev-vdW-DF2": 6.82, "PBE0-D3(BJ)": 6.31, "r²SCAN": 7.03}, "methods_with_dispersion_agree_on_that": {"on_the_sign": true, "spread_eV": 0.51, "as_a_percent_of_r²SCAN+rVV10's": 8}, "median_barrier_to_diffusion_eV": {"r²SCAN+rVV10": 4.5, "rev-vdW-DF2": 4.35, "PBE0-D3(BJ)": 4.39, "r²SCAN": 4.48}, "r²SCAN+rVV10's_medians_with_the_gas's_zero-point_energy_eV": {"permeation": 6.74, "diffusion": 4.5}, "rough_permeability": {"about": "By transition-state theory at each cell's highest top alone: (kT/h) × (q_top/q_gas) × exp(−E/kT) × L²/(3V) ÷ RT. E is the barrier to permeation with no zero-point energy, L the path's repeat and V the cell's volume. q_top is the partition function of the gas's vibrations there, less the lowest, and q_gas the free ideal gas's in a unit volume, both from the bottoms of their wells. Every method takes r²SCAN+rVV10's vibrations. For a dilute gas, the flux through a film is this times the difference in pressure, divided by the thickness. It leaves out other paths and tops, tunnelling, the film's own motion and any change in the film on heating. It's therefore uncertain by a power of ten at best, and by many where the barrier is high, the film is cold or the cells differ.", "median_log10_of_mol_per_m_s_Pa": {"25 °C": {"r²SCAN+rVV10": -128.4, "rev-vdW-DF2": -130.2, "PBE0-D3(BJ)": -121.6, "r²SCAN": -133.8}, "200 °C": {"r²SCAN+rVV10": -86.4, "rev-vdW-DF2": -87.4, "PBE0-D3(BJ)": -82.1, "r²SCAN": -89.8}, "400 °C": {"r²SCAN+rVV10": -65.0, "rev-vdW-DF2": -65.7, "PBE0-D3(BJ)": -62.0, "r²SCAN": -67.4}}, "r²SCAN+rVV10's_in_each_cell": {"25 °C": [-147.3, -117.2, -131.7, -124.7, -128.4], "200 °C": [-98.3, -79.3, -88.4, -83.9, -86.4], "400 °C": [-73.5, -60.1, -66.4, -63.3, -65.0]}}, "by_cell": {"cell 1": {"search": "The potential tried 70 windows and relaxed 215 hops among 67 sites, in 81,323 force calls. The path repeats after 10.4 Å. DFT was run at 2 of its 12 tops, and at 0 of rival paths.", "highest_top": {"energy_above_the_free_gas_eV": {"r²SCAN+rVV10": 7.81, "rev-vdW-DF2": 7.69, "PBE0-D3(BJ)": 7.43, "r²SCAN": 8.18}, "r²SCAN+rVV10": {"it_is": "a converged saddle", "zero-point_energy_above_the_free_gas's_eV": 0.03, "gas's_wavenumbers_per_cm": [190, 300], "nearest_contacts_Å": "Kr···Al 2.33, Kr···N 2.38, Kr···O 2.53, Kr···N 2.61, Kr···Al 2.66, Kr···O 2.69", "gas's_Bader_charge": -0.14, "from_its_centre_to_the_untouched_film's_nearest_atom_Å": 1.85, "film's_largest_move_Å": "O 1.01", "film's_strain_energy_eV": 3.11, "film's_bonds_changed": {"broken": {"Al–N": 1}, "made": {"Al–O": 1}}, "film's_atoms_within_4_Å_of_that_centre": "Al -0.66 -0.69 -2.13; N 0.47 1.34 1.91; O 1.33 -0.30 -2.13; N -1.30 -2.06 -0.94; Al 1.05 2.38 0.53; O -1.46 0.89 -2.08; O 0.81 -1.99 1.64; Al 0.78 -0.37 2.58; Al -0.52 -2.71 0.72; N 0.56 2.75 -1.20; Al 1.34 1.52 -2.32; N -2.96 0.33 0.86; Al -2.01 1.92 1.38; Al -2.84 -1.46 0.04; O 2.76 1.68 0.39; Al -1.37 2.66 -1.39; O -1.93 -2.26 1.64; Al 2.85 -1.15 -1.78; O -1.34 3.31 0.49; N 3.48 -1.18 -0.07; Al 2.62 -2.11 1.55; O 2.54 -0.69 2.75; Al -3.71 0.89 -0.78; Al -0.12 1.77 3.50"}}, "barrier_to_diffusion_eV": {"r²SCAN+rVV10": 5.01, "rev-vdW-DF2": 4.81, "PBE0-D3(BJ)": 4.78, "r²SCAN": 4.99}, "the_step_across_that_top_in_r²SCAN+rVV10": {"gas's_move_Å": 3.7, "film's_largest_move_Å": 1.1, "smallest_ring_found_that_the_gas_passes_through": "Al₅N₃O₂", "top_above_the_minima_on_its_two_sides,_at_the_relaxations'_settings_eV": [3.32, 0.72]}}, "cell 2": {"search": "The potential tried 72 windows and relaxed 118 hops among 56 sites, in 48,737 force calls. The path repeats after 10.4 Å. DFT was run at 2 of its 5 tops, and at 4 of rival paths. It found a dip beside the highest, and so searched on beyond that.", "highest_top": {"energy_above_the_free_gas_eV": {"r²SCAN+rVV10": 6.05, "rev-vdW-DF2": 6.11, "PBE0-D3(BJ)": 5.69, "r²SCAN": 6.39}, "r²SCAN+rVV10": {"it_is": "the highest of a few structures that were relaxed across the path, as no saddle converged near the proposed one", "zero-point_energy_above_the_free_gas's_eV": 0.03, "gas's_wavenumbers_per_cm": [180, 240], "nearest_contacts_Å": "Kr···Al 2.44, Kr···O 2.53, Kr···Al 2.56, Kr···O 2.56, Kr···O 2.57, Kr···O 2.58", "gas's_Bader_charge": -0.09, "from_its_centre_to_the_untouched_film's_nearest_atom_Å": 2.0, "film's_largest_move_Å": "O 1.42", "film's_strain_energy_eV": 2.52, "part_of_that_which_stays_once_the_film_is_relaxed_without_the_gas_eV": 0.34, "film's_bonds_changed": {"broken": {"Al–O": 3, "Al–N": 1}, "made": {"Al–O": 4, "Al–N": 1}}, "film's_atoms_within_4_Å_of_that_centre": "Al -2.30 0.79 -0.19; O -2.02 -0.30 -1.49; Al -0.11 -0.47 2.52; O -1.74 0.16 1.87; O 1.74 -0.80 -1.71; O 1.70 1.92 -0.23; Al 1.71 -2.01 0.11; O 2.74 -0.48 0.44; N 0.67 -2.08 1.83; O -1.54 2.40 -0.47; Al 0.18 2.87 -0.52; O 0.29 -2.80 -0.85; Al 0.46 -1.87 -2.36; Al 2.81 0.70 -1.03; Al 1.53 2.24 1.62; N 1.30 0.78 2.82; O -2.16 -2.60 0.89; Al 2.81 -0.29 2.18; Al -1.36 -3.40 -0.43; N 0.34 3.58 1.25; Al -2.29 -0.89 -3.05; Al -1.29 -2.80 2.51"}}, "barrier_to_diffusion_eV": {"r²SCAN+rVV10": 3.83, "rev-vdW-DF2": 3.84, "PBE0-D3(BJ)": 3.67, "r²SCAN": 3.79}}, "cell 3": {"search": "The potential tried 71 windows and relaxed 171 hops among 71 sites, in 72,199 force calls. The path repeats after 15.2 Å. DFT was run at 8 of its 14 tops, and at 4 of rival paths.", "highest_top": {"energy_above_the_free_gas_eV": {"r²SCAN+rVV10": 6.92, "rev-vdW-DF2": 6.82, "PBE0-D3(BJ)": 6.53, "r²SCAN": 7.27}, "r²SCAN+rVV10": {"it_is": "a converged saddle", "zero-point_energy_above_the_free_gas's_eV": 0.03, "gas's_wavenumbers_per_cm": [210, 270], "nearest_contacts_Å": "Kr···N 2.47, Kr···O 2.50, Kr···Al 2.52, Kr···Al 2.53, Kr···O 2.57, Kr···N 2.58", "gas's_Bader_charge": -0.14, "from_its_centre_to_the_untouched_film's_nearest_atom_Å": 1.84, "film's_largest_move_Å": "Al 0.83", "film's_strain_energy_eV": 2.2, "film's_bonds_changed": {"broken": {"Al–O": 1}, "made": {"Al–O": 1}}, "film's_atoms_within_4_Å_of_that_centre": "N -1.19 0.27 2.14; O 0.40 -0.89 -2.31; Al -1.47 -1.48 1.42; Al 0.07 0.85 -2.39; O 2.14 0.02 1.42; N 1.54 1.76 -1.09; Al 2.57 0.38 -0.40; O -1.44 -2.25 -0.21; Al 0.64 0.58 2.55; Al -1.39 -1.46 -1.90; N -1.80 0.43 -2.26; Al -2.42 1.55 1.29; O 2.75 -1.35 -1.07; O -2.21 2.58 -0.21; Al 1.10 3.37 -0.32; O 0.28 3.42 1.23; Al -3.20 1.28 -1.34; N -0.54 -2.77 2.41; Al 1.72 -2.04 -2.63; O -3.69 0.70 0.41"}}, "barrier_to_diffusion_eV": {"r²SCAN+rVV10": 3.63, "rev-vdW-DF2": 3.6, "PBE0-D3(BJ)": 3.44, "r²SCAN": 3.58}, "the_step_across_that_top_in_r²SCAN+rVV10": {"gas's_move_Å": 3.3, "film's_largest_move_Å": 0.9, "smallest_ring_found_that_the_gas_passes_through": "Al₅N₂O₃", "top_above_the_minima_on_its_two_sides,_at_the_relaxations'_settings_eV": [1.95, 1.14]}}, "cell 4": {"search": "The potential tried 70 windows and relaxed 174 hops among 75 sites, in 73,753 force calls. The path repeats after 10.8 Å. DFT was run at 7 of its 23 tops, and at 7 of rival paths.", "highest_top": {"energy_above_the_free_gas_eV": {"r²SCAN+rVV10": 6.5, "rev-vdW-DF2": 6.2, "PBE0-D3(BJ)": 6.29, "r²SCAN": 6.91}, "r²SCAN+rVV10": {"it_is": "a converged saddle", "zero-point_energy_above_the_free_gas's_eV": 0.02, "gas's_wavenumbers_per_cm": [140, 230], "nearest_contacts_Å": "Kr···Al 2.45, Kr···O 2.63, Kr···Al 2.68, Kr···O 2.71, Kr···N 2.77, Kr···O 2.78", "gas's_Bader_charge": -0.07, "from_its_centre_to_the_untouched_film's_nearest_atom_Å": 1.16, "film's_largest_move_Å": "O 1.59", "film's_strain_energy_eV": 4.45, "part_of_that_which_stays_once_the_film_is_relaxed_without_the_gas_eV": 1.05, "film's_bonds_changed": {"broken": {"Al–O": 8, "Al–N": 1}, "made": {"Al–N": 1, "Al–O": 11}}, "film's_atoms_within_4_Å_of_that_centre": "Al -2.34 0.27 0.68; O -1.52 -0.33 2.12; Al 1.62 -2.10 -0.36; O -2.29 1.14 -0.91; N 2.70 -0.58 -0.14; O 1.27 1.25 -2.13; O 0.20 2.57 1.07; N 0.77 -1.92 -2.05; Al -0.03 -0.06 2.97; Al 2.66 1.05 -1.04; Al 0.74 -0.26 -3.00; O 1.12 -2.86 1.08; O 1.77 -0.31 2.83; N -1.11 -0.46 -3.30; O -2.59 1.87 1.57; Al 3.17 -0.30 1.66; Al -1.03 -2.24 -2.62; Al -2.17 0.96 -2.72; N -3.38 -1.23 0.41; O 2.91 2.37 0.12; Al -1.34 3.34 1.37"}}, "barrier_to_diffusion_eV": {"r²SCAN+rVV10": 4.5, "rev-vdW-DF2": 4.35, "PBE0-D3(BJ)": 4.39, "r²SCAN": 4.48}, "the_step_across_that_top_in_r²SCAN+rVV10": {"gas's_move_Å": 0.6, "film's_largest_move_Å": 1.3, "top_above_the_minima_on_its_two_sides,_at_the_relaxations'_settings_eV": [1.2, 0.0]}}, "cell 5": {"search": "The potential tried 70 windows and relaxed 142 hops among 68 sites, in 75,060 force calls. The path repeats after 10.8 Å. DFT was run at 6 of its 16 tops, and at 10 of rival paths.", "highest_top": {"energy_above_the_free_gas_eV": {"r²SCAN+rVV10": 6.71, "rev-vdW-DF2": 6.91, "PBE0-D3(BJ)": 6.31, "r²SCAN": 7.03}, "r²SCAN+rVV10": {"it_is": "a converged saddle", "zero-point_energy_above_the_free_gas's_eV": 0.03, "gas's_wavenumbers_per_cm": [190, 230], "nearest_contacts_Å": "Kr···Al 2.43, Kr···O 2.45, Kr···O 2.53, Kr···O 2.60, Kr···Al 2.70, Kr···O 2.85", "gas's_Bader_charge": -0.08, "from_its_centre_to_the_untouched_film's_nearest_atom_Å": 1.59, "film's_largest_move_Å": "Al 1.22", "film's_strain_energy_eV": 4.35, "part_of_that_which_stays_once_the_film_is_relaxed_without_the_gas_eV": 0.34, "film's_bonds_changed": {"broken": {"Al–N": 1, "Al–O": 2}, "made": {"Al–O": 2}}, "film's_atoms_within_4_Å_of_that_centre": "Al 0.73 -0.84 -2.16; O 0.48 1.98 1.37; O 1.97 -1.25 -0.97; O -1.97 -0.20 -1.69; Al -2.70 0.02 -0.07; O 0.29 -0.53 2.78; Al 2.93 0.10 -0.35; N -2.30 -1.61 0.98; Al -0.96 2.74 0.79; Al -1.32 -1.30 2.51; O -0.25 3.05 -0.85; N -2.58 1.77 0.74; Al 0.64 1.23 2.94; O 0.18 -3.23 0.33; N 2.66 1.85 -0.39; O 1.14 0.49 -3.08; Al 1.82 -2.79 -0.06; Al -1.56 -2.98 0.00; Al 1.51 3.14 -0.67; O 0.23 -2.35 -2.86; O 3.54 -0.53 1.15"}}, "barrier_to_diffusion_eV": {"r²SCAN+rVV10": 5.12, "rev-vdW-DF2": 5.16, "PBE0-D3(BJ)": 4.84, "r²SCAN": 5.07}, "the_step_across_that_top_in_r²SCAN+rVV10": {"gas's_move_Å": 2.0, "film's_largest_move_Å": 1.7, "smallest_ring_found_that_the_gas_passes_through": "Al₆N₃O₃", "top_above_the_minima_on_its_two_sides,_at_the_relaxations'_settings_eV": [0.36, 1.9]}}}, "notes_on_the_results": {"doubts": ["The search in cell 1 stopped at its limit, so a lower path is more likely to have been missed there.", "The relaxations from the two sides of cell 2's highest top ended in about the same place, so DFT hasn't shown what it joins.", "The search in cell 3 stopped at its limit, so a lower path is more likely to have been missed there.", "Across cell 4's highest top the gas's centre moves only 0.6 Å, so there it only turns or shifts, and a lower path may avoid that.", "The search in cell 4 stopped at its limit, so a lower path is more likely to have been missed there.", "In cell 5, r²SCAN+rVV10 confirmed no saddle at 1 of the path's tops, and slid well aside and below the proposal there, so the value may be too low.", "The search in cell 5 stopped at its limit, so a lower path is more likely to have been missed there."]}, "run_times": ["r²SCAN+rVV10 relaxation and vibrations of the free gas, in VASP (1 atoms): 47 s on 16 vCPUs (AMD EPYC).", "single points in r²SCAN+rVV10, then rev-vdW-DF2, then r²SCAN, then PBE0-D3(BJ), in VASP, 16 runs (1 to 113 atoms): 177 to 1,632 s each on 16 vCPUs (AMD EPYC, Intel Xeon).", "r²SCAN+rVV10 relaxation of the film alone, in VASP, 14 runs (112 atoms): 139 to 920 s each on 16 vCPUs (AMD EPYC, Intel Xeon).", "the search for sites and paths with the learned potential PET-MAD-S 1.6, 5 runs (113 atoms): 7,013 to 10,616 s each on 16 vCPUs (AMD EPYC, Intel Xeon).", "r²SCAN+rVV10 relaxation of the gas at a site, in VASP, 10 runs (113 atoms): 134 to 333 s each on 16 vCPUs (AMD EPYC, Intel Xeon).", "r²SCAN+rVV10 search for the saddle at a top, in VASP, 51 runs (113 atoms): 269 to 2,195 s each on 16 vCPUs (AMD EPYC, Intel Xeon).", "r²SCAN+rVV10 relaxations from both sides of the highest top, in VASP, 6 runs (113 atoms): 771 to 1,581 s each on 16 vCPUs (AMD EPYC, Intel Xeon).", "single points in r²SCAN+rVV10, in VASP, 10 runs (112 atoms): 191 to 280 s each on 16 vCPUs (AMD EPYC, Intel Xeon).", "r²SCAN+rVV10 vibrations of the gas in the held film, in VASP, 10 runs (113 atoms): 294 to 450 s each on 16 vCPUs (AMD EPYC, Intel Xeon)."]}